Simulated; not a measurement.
{"formula": "KAg11V4O16", "space_group": "Pbca", "property": "relaxed structure and ground state", "method": {"name": "r²SCAN", "program": "dft", "in_general": "The crystal is relaxed with density functional theory in a plane-wave PAW code, using r²SCAN, a meta-GGA functional, with spin. DFT starts from a learned potential's guess (PET-MAD or PET-OMat) where that lies near the starting structure, and from the starting structure too where the guess goes far. A few collinear magnetic orders are tried wherever a moment survives, and the relaxation keeps the starting symmetry unless such an order lowers it. All this is at 0 K, for perfectly ordered crystals, without zero-point energy, spin–orbit coupling, a Hubbard U or long-range dispersion forces."}, "values": {"volume_Å3_per_atom": 14.34, "density_g_per_cm3": 6.1, "formation_energy_eV_per_atom": -1.36, "cohesive_energy_eV_per_atom": 4.38, "band_gap_eV": 1.17, "least_direct_gap_eV": 1.17, "magnetic_order": "none"}, "structure": {"cell": {"a": 10.421, "b": 16.594, "c": 10.612}, "sites": [["K", "4a", 0, 0, 0], ["Ag", "4b", 0, 0, 0.5], ["Ag", "8c", 0.0245, 0.1365, 0.276], ["Ag", "8c", 0.0307, 0.6348, 0.7913], ["Ag", "8c", 0.2106, 0.625, 0.9903], ["Ag", "8c", 0.2113, 0.1227, 0.4732], ["Ag", "8c", 0.2459, 0.2441, 0.7611], ["V", "8c", 0, 0.231, 0.9837], ["V", "8c", 0.2401, 0.003, 0.7346], ["O", "8c", 0.0825, 0.6667, 0.4237], ["O", "8c", 0.0804, 0.0005, 0.6851], ["O", "8c", 0.089, 0.2066, 0.5826], ["O", "8c", 0.1042, 0.1786, 0.8884], ["O", "8c", 0.106, 0.714, 0.1145], ["O", "8c", 0.181, 0.0797, 0.1761], ["O", "8c", 0.1869, 0.5876, 0.6762], ["O", "8c", 0.2429, 0.0032, 0.8969]], "relaxed_in": "r²SCAN", "starting_structure": "a measured one from the Crystallography Open Database", "before_relaxation": {"space_group": "Pbca", "cell": {"a": 10.545, "b": 16.533, "c": 10.629}, "sites": [["K", "4a", 0, 0, 0], ["Ag", "4b", 0, 0, 0.5], ["Ag", "8c", 0.0185, 0.133, 0.2771], ["Ag", "8c", 0.0263, 0.632, 0.7862], ["Ag", "8c", 0.2149, 0.6259, 0.9903], ["Ag", "8c", 0.2156, 0.1233, 0.4781], ["Ag", "8c", 0.2449, 0.2462, 0.7547], ["V", "8c", 0.0012, 0.2316, 0.9866], ["V", "8c", 0.2405, 0.001, 0.7363], ["O", "8c", 0.0813, 0.6674, 0.421], ["O", "8c", 0.0836, 0.0002, 0.6836], ["O", "8c", 0.0892, 0.2055, 0.5844], ["O", "8c", 0.104, 0.1804, 0.8909], ["O", "8c", 0.104, 0.7136, 0.1089], ["O", "8c", 0.185, 0.0844, 0.1836], ["O", "8c", 0.1846, 0.5846, 0.6779], ["O", "8c", 0.2436, 0.0029, 0.8977]]}}, "measured": ["The calculation began from the structure of COD 1509622 (Jansen and Kovalevskiy, Zeitschrift fuer Anorganische und Allgemeine Chemie, 2006, doi:10.1002/zaac.200500411)."], "notes_on_the_results": {"notes": ["Relaxed KAg₁₁V₄O₁₆: space group Pbca, 128 atoms in the primitive cell, 14.34 Å³ per atom, 6.10 g/cm³", "Neighbours: K has 12 O at 2.76 to 3.45 Å [distorted KO₁₂ icosahedron]. Ag1 has 4 O (2 at 2.14 and 2 at 2.89 Å, the nearest two 180° apart) and 6 Ag (2 at 3.01, 2 at 3.02 and 2 at 3.16 Å). Ag2 has 4 O at 2.16 to 2.55 Å and 2 Ag at 2.87 and 3.05 Å [AgO₄, with angles of 90 to 168°]. Ag3 has 4 O (2 at 2.18, 1 at 2.48 and 1 at 2.52 Å, the nearest two 165° apart) and 3 Ag (1 at 2.83, 1 at 2.97 and 1 at 3.16 Å) [AgO₄, with angles of 89 to 165°]. Ag4 and Ag5 have 4 O at 2.22 to 2.47 Å and 3 Ag at 2.83 to 3.17 Å [AgO₄, with angles of 83 to 158°]. Ag6 has 6 O (2 at 2.28 to 2.30 and 4 at 2.58 to 3.13 Å, the nearest two 169° apart) and 4 Ag (1 at 2.97, 1 at 3.05 and 2 at 3.17 Å). V1 and V2 have 4 O at 1.69 to 1.77 Å [VO₄ tetrahedron]. O1 and O8 have 1 V at 1.69 to 1.72 Å, 3 Ag (2 at 2.29 to 2.45 and 1 at 2.89 Å) and 1 K at 2.76 to 3.01 Å. O2 has 1 V at 1.75 Å, 3 Ag (1 at 2.14, 1 at 2.52 and 1 at 2.55 Å) and 1 K at 3.45 Å. O3 has 1 V at 1.74 Å and 3 Ag (1 at 2.18, 1 at 2.22 and 1 at 2.58 Å). O4 has 1 V at 1.72 Å, 3 Ag (1 at 2.28, 1 at 2.38 and 1 at 2.48 Å) and 1 K at 3.37 Å. O5 has 1 V at 1.77 Å and 3 Ag (1 at 2.20, 1 at 2.26 and 1 at 2.30 Å). O6 has 1 V at 1.72 Å, 2 Ag at 2.16 and 2.39 Å and 1 K at 2.97 Å. O7 has 1 V at 1.71 Å, 3 Ag (1 at 2.18, 1 at 2.47 and 1 at 2.84 Å) and 1 K at 3.07 Å. The shortest Ag–V distance is 3.12 Å, K–Ag 3.64 Å and K–V 3.68 Å.", "DFT ends in this structure both from the starting structure and from a learned potential's guess.", "Formation energy: −1.360 eV per atom, from bcc K (space group Im-3m), fcc Ag (space group Fm-3m), bcc V (space group Im-3m) and O₂ molecules.", "Magnetism: no moments. No lower state came from starting with parallel or opposed spins.", "Band gap (r²SCAN): 1.17 eV, direct, at a point near k = (0, 0.33, 0). The valence bands are as high at Γ, to within 0.01 eV. Here k is in the reciprocal axes of the conventional cell."]}, "run_times": {"this_calculation": ["The learned potential PET-OMat, first guess at the structure, which DFT may not use (128 atoms): 26 s on 4 vCPUs (AMD EPYC).", "r²SCAN single point, 5 runs (128 atoms): from 28 s (4 k-points, light settings) to 4.2 min (8 k-points, spin-polarised) on 16 vCPUs (AMD EPYC), summing to 14 min.", "r²SCAN relaxation, 2 runs (128 atoms): 73 s (4 k-points, 5 steps) and 2.4 min (8 k-points, 7 steps) on 16 vCPUs (AMD EPYC).", "r²SCAN single point with band energies, 2 runs (128 atoms, 8 k-points): 1.7 min (bands at 8 k-points) and 3.5 min (bands at 33 k-points) on 16 vCPUs (AMD EPYC).", "Together these used 6.0 vCPU-hours."]}}